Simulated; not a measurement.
{"formula": "SbOF3", "space_group": "P2_1/c", "property": "relaxed structure and formation energy", "method": {"name": "r²SCAN+rVV10", "program": "dft", "known_error": "On layered crystals in our tests, it missed measured formation enthalpies by 0.08 eV per atom and volumes by 1.9% on average; but in 131 F-rich crystals, r²SCAN+rVV10, mostly without a U, made every volume smaller than the measured one, by 6% on average. Its competing phases and elements may have used any of our builds. Put on one zero, their energies agreed within 0.13 meV per atom in nine of ten, but about one magnetic run in fifty ended in another state."}, "notes": ["The values with spin–orbit coupling rest on a further run, with no atom moved. All the others leave it out.", "The hull is built from a list of measured and predicted phases of these elements, in the same method. Most of those were relaxed by a learned potential and then loosely by DFT, which in a few left the potential's cell as it was.", "A label such as F1 counts that element's sites, in the structure's order.", "The formation energy is relative to rhombohedral Sb, O₂ molecules and F₂ molecules.", "The gap of a halide in r²SCAN+rVV10 is typically 25 to 35% too narrow, by our tests."], "caution": "Some of these results are doubtful; see the notes after them.", "structure": {"cell": {"a": 7.83, "b": 4.695, "c": 10.001, "beta": 133.47}, "sites": [["Sb", "4e", 0.1522, 0.0183, 0.4643], ["O", "4e", 0.1176, 0.7159, 0.1052], ["F", "4e", 0.0993, 0.2492, 0.769], ["F", "4e", 0.3572, 0.7094, 0.9784], ["F", "4e", 0.3812, 0.219, 0.1371]], "relaxed_in": "r²SCAN+rVV10", "before_relaxation": {"source": "a calculated one from the Alexandria database", "space_group": "P2_1/c", "cell": {"a": 7.989, "b": 5.021, "c": 9.991, "beta": 120.76}, "sites": [["Sb", "4e", 0.1272, 0.064, 0.4367], ["O", "4e", 0.1048, 0.7125, 0.0688], ["F", "4e", 0.0835, 0.1725, 0.7679], ["F", "4e", 0.3011, 0.6217, 0.8963], ["F", "4e", 0.3224, 0.2113, 0.086]]}}, "values": {"formation_energy_eV_per_atom": -2.12, "energy_above_hull_meV_per_atom": 59, "cohesive_energy_eV_per_atom": 3.78, "band_gap_eV": 3.04, "gap_is_direct": true, "least_direct_gap_eV": 3.04, "density_g_per_cm3": 4.85, "volume_Å3_per_atom": 13.34, "magnetic_order": "none", "formation_energy_with_spin_orbit_eV_per_atom": -2.111, "band_gap_with_spin_orbit_eV": 3.05, "least_direct_gap_with_spin_orbit_eV": 3.05, "dimensions_of_bonding": 2, "is_polar": false, "nearest_neighbours_Å": {"Sb–F": 1.85, "Sb–O": 1.95}, "neighbours": {"Sb": "4 F at 1.85 to 2.14 Å and 2 O at 1.95 Å [SbF₄O₂ octahedron, uneven bonds, angles 81 to 103°]", "O": "2 Sb at 1.95 Å (97° apart)", "F1": "2 Sb at 2.02 and 2.14 Å (143° apart)", "F2": "1 Sb at 1.85 Å", "F3": "1 Sb at 1.86 Å"}, "shortest_distances_of_other_pairs_Å": {"Sb–Sb": 2.93}, "lowest_mixture_of_other_formulas": [{"formula": "SbF5", "space_group": "I4/m", "share_of_atoms": 0.6, "formation_energy_eV_per_atom": -2.438, "structure_is_by_analogy": true}, {"formula": "SbO2F", "space_group": "P2_1/c", "share_of_atoms": 0.4, "formation_energy_eV_per_atom": -1.791, "structure_is_from": "our own calculations"}], "energy_above_that_mixture_meV_per_atom": 59}, "notes_on_the_results": {"notes": ["DFT reaches this structure both by itself and after a learned potential has taken the relaxation's first steps. No distortion of lower symmetry was looked for, except any that an order of spins or orbitals brings, so the crystal may be unstable against one.", "The crystal's relaxation moved far from the starting structure.", "Through its 2 O and 4 F, Sb shares an edge with 1 Sb, and corners with 2 Sb (Sb–F–Sb 143°).", "The strongest bonds, judged by their lengths, form layers, and the shortest contact between those is F–F at 2.78 Å.", "Another structure of this formula, one built by analogy with a form of IOF₃, in space group P2_12_12_1, whose strongest bonds, judged by their lengths, form a three-dimensional network, lies 54 meV per atom below the crystal. That structure has a formation energy of −2.173 eV per atom and 12.8 Å³ per atom, and is listed with 20 atoms in its primitive cell. On its own mesh of k-points, that structure's gap is 3.0 eV in r²SCAN+rVV10.", "No moments survive from a start with parallel spins.", "The band gap is direct, at Γ. The valence bands are as high at a point near k = (0, 0.44, 0), to within 0.01 eV. Here k is in the reciprocal axes of the conventional cell."]}, "run_times": {"relaxation_and_ground_state": ["The learned potential PET-MAD, first guess at the structure, which DFT may not use (20 atoms): 15 s on 4 vCPUs (AMD EPYC).", "r²SCAN+rVV10 single point, 2 runs (20 atoms, 32 k-points, spin-polarised): 8 to 13 s each on 16 vCPUs.", "r²SCAN+rVV10 single point (20 atoms, 24 k-points): 23 s on 4 vCPUs (Intel Xeon).", "r²SCAN+rVV10 relaxation, 4 runs (20 atoms): from 7 s (24 k-points, 6 steps) to 25 s (24 k-points, 9 steps) on 16 vCPUs, summing to 52 s.", "r²SCAN+rVV10 single point with band energies, 2 runs (20 atoms, 36 k-points): 5 s (bands at 64 k-points) and 8 s (bands at 16 k-points) on 16 vCPUs.", "r²SCAN+rVV10 single point with band energies (20 atoms, 36 k-points, bands at 9 k-points): 15 s on 4 vCPUs (Intel Xeon).", "r²SCAN+rVV10+SOC single point with band energies (20 atoms, 24 k-points, bands at 13 k-points): 10 s on 16 vCPUs (AMD EPYC).", "Together these used 29 vCPU-minutes."]}}